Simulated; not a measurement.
{"formula": "BiCrSe3", "space_group": "P2_1/m", "property": "band gap and magnetic moments under pressure", "method": {"name": "r²SCAN+rVV10, from cells of slightly less and more volume with the shape and atoms relaxed, at 0 K", "program": "dft", "known_error": "In our tests of r²SCAN on nine mostly stiff crystals without moments, the gap's dE/d ln V was on average 1.0 eV from the measured one and its dE/dP 7 meV per GPa, though a soft crystal's error per GPa can be many times that, and those tests say nothing of a magnet's slopes."}, "notes": ["Its molecules, chains or layers are only weakly bound to one another, so the modulus, and any slope per GPa, is rough.", "The slopes leave out spin–orbit coupling, which can change them.", "The remaining notes are on the crystal's structure and ground state.", "Without spin–orbit coupling, the gap in r²SCAN+rVV10 of a compound of Pb, Bi or Po can be far wider than the real one, as it is in PbTe and Bi₂Te₃.", "With spin–orbit coupling a gap in r²SCAN+rVV10 is usually too narrow, so it needn't be nearer the real one than the gap without.", "r²SCAN+rVV10 can choose the wrong magnetic order, or give one to a crystal that really has none."], "caution": "The crystal's structure or ground state is in some doubt; see the notes after the results.", "values": {"gap_slope_with_pressure_meV_per_GPa": -56.6, "gap_slope_with_log_volume_eV": 1.81, "least_direct_gap_slope_with_log_volume_eV": 2.06, "log_moment_slope_with_log_volume": 0.25, "hydrostatic_bulk_modulus_GPa": 32.1}, "structure": {"cell": {"a": 6.866, "b": 3.844, "c": 9.473, "beta": 90.4}, "sites": [["Bi", "2e", 0.0803, 0.25, 0.2009], ["Cr", "2e", 0.4256, 0.25, 0.8296], ["Se", "2e", 0.125, 0.25, 0.6557], ["Se", "2e", 0.4416, 0.25, 0.3244], ["Se", "2e", 0.704, 0.25, 0.0123]], "relaxed_in": "r²SCAN+rVV10", "starting_structure": "a calculated one from the Alexandria database"}, "ground_state": {"method": "r²SCAN+rVV10", "program": "dft", "energy_above_hull_meV_per_atom": 60, "band_gap_eV": 0.35, "band_gap_with_spin_orbit_eV": 0.25, "magnetic_order": "ferromagnetic"}, "notes_on_the_results": {"notes": ["With 1% less and more volume (steps of 0.01 in ln V), and the shape and atoms relaxed, in the same magnetic order, the pressure changes by +0.34 and −0.30 GPa, which is a bulk modulus of 32.1 GPa. Each 1% of volume changes a by 0.17%, b by 0.16% and c by 0.67%, and the angles too.", "The r²SCAN+rVV10 gap changes by −18 meV when squeezed and by +18 meV when stretched, so dE/d ln V is 1.81 eV and dE/dP is −56.6 meV per GPa.", "The least direct gap changes by −21 meV when squeezed and by +20 meV when stretched, so its dE/d ln V is 2.06 eV and its dE/dP is −64.4 meV per GPa.", "The integral of the spin density's size, which is 0.77 μB per atom, changes by −0.26% when squeezed and by +0.24% when stretched, so d ln m/d ln V is 0.25. The net moment doesn't change.", "The remaining notes are on the crystal's structure and ground state.", "The crystal lies 60 meV per atom above another structure of this formula, one built by analogy with a form of CrSbSe₃, in space group Pnma."]}, "run_times": {"this_property": ["r²SCAN+rVV10 relaxation in a fixed cell, 9 runs (10 atoms, 144 k-points, spin-polarised): from 16 s (1 step) to 40 s (6 steps) on 16 vCPUs (AMD EPYC), summing to 4.2 min.", "r²SCAN+rVV10 single point with band energies, 3 runs (10 atoms, 144 k-points, spin-polarised): from 18 s (bands at 48 k-points) to 20 s (bands at 46 k-points) on 16 vCPUs (AMD EPYC), summing to 57 s.", "Together these used 82 vCPU-minutes."]}}